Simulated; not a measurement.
{"material": "amorphous Ca₇₀Zr₃₀", "nominal_atomic_percent": {"Ca": 70.0, "Zr": 30.0}, "how_its_cells_were_made": "The learned potential PET-MAD-S 1.6 cooled 6 melts of about 100 atoms (starting temperature 1700 to 2100 K) at 19 to 23 K/ps, with its pressure corrected to DFT's, to 45% of their starting temperature, and then to 300 K in a few ps. VASP, in r²SCAN at one k-point, without spin, then relaxed each glass's atoms and volume at 0 K. So fast a quench leaves more disorder than a real glass has, and the composition may really crystallise or unmix.", "caution": "Some of these results are doubtful; see the notes after them.", "cell": "Number 5 of 6. One cell's values scatter about the glass's.", "atoms_in_the_cell": {"Ca": 70, "Zr": 30}, "structure": {"method": "A learned potential's quench, relaxed in r²SCAN by VASP.", "cubic_cell_side_angstrom": 15.507, "positions_angstrom": {"Ca": [[14.64, 13.18, 5.71], [2.25, 0.72, 9.82], [7.96, 2.95, 8.67], [1.72, 2.36, 2.82], [9.61, 5.97, 10.51], [8.09, 5.01, 0.78], [1.71, 9.63, 12.36], [12.89, 9.95, 13.97], [11.69, 4.21, 14.69], [11.71, 3.08, 10.14], [4.4, 4.69, 0.94], [15.05, 7.68, 0.34], [8.77, 13.97, 6.46], [6.04, 0.99, 11.17], [11.76, 0.63, 13.36], [1.88, 3.67, 6.48], [11.67, 13.92, 3.75], [0.02, 3.88, 15.36], [3.77, 4.03, 10.06], [9.52, 15.18, 10.19], [4.57, 13.17, 9.35], [13.09, 13.24, 0.23], [10.07, 10.65, 1.14], [2.36, 9.63, 8.19], [0.76, 6.34, 9.64], [10.19, 12.54, 13.01], [6.12, 5.54, 12.83], [8.38, 7.6, 3.78], [12.12, 7.29, 4.96], [4.49, 8.43, 4.59], [2.19, 6.1, 13.32], [2.42, 13.38, 12.39], [11.94, 12.62, 8.49], [13.73, 4.06, 7.13], [3.15, 2.34, 13.25], [10.66, 9.67, 10.8], [3.22, 8.79, 0.67], [2.09, 0.1, 6.11], [5.12, 11.72, 2.36], [0.86, 11.48, 15.37], [14.23, 1.27, 4.78], [12.62, 7.1, 8.67], [1.74, 6.23, 2.84], [10.6, 10.76, 5.19], [6.93, 10.96, 5.6], [11.43, 7.15, 1.34], [12.59, 1.26, 1.43], [11.0, 1.29, 6.56], [0.82, 12.81, 8.89], [14.31, 9.94, 10.39], [3.64, 12.47, 5.77], [13.96, 4.67, 3.17], [15.14, 2.97, 11.63], [0.5, 0.17, 14.71], [0.63, 14.14, 2.58], [14.09, 0.39, 8.67], [13.49, 10.32, 2.73], [13.4, 6.54, 12.37], [9.03, 8.42, 7.69], [14.05, 9.97, 6.75], [9.88, 4.94, 6.73], [8.81, 3.02, 12.69], [0.49, 7.05, 5.96], [1.41, 10.35, 3.72], [14.03, 13.42, 11.9], [9.49, 7.68, 13.69], [10.38, 3.6, 3.39], [5.48, 0.38, 7.49], [6.83, 8.83, 0.46], [7.86, 11.59, 9.4]], "Zr": [[4.44, 5.14, 4.6], [6.36, 6.06, 9.28], [4.18, 7.54, 10.54], [6.4, 2.11, 2.36], [6.28, 1.96, 14.8], [6.43, 14.81, 1.12], [7.2, 4.17, 4.59], [3.39, 13.74, 0.4], [6.68, 6.31, 6.44], [8.93, 1.7, 0.54], [4.68, 2.09, 4.59], [5.11, 14.76, 13.78], [3.92, 6.49, 7.4], [6.33, 14.79, 4.36], [3.93, 1.11, 0.62], [4.69, 11.54, 14.1], [3.95, 14.95, 3.05], [7.34, 10.42, 12.84], [7.71, 1.57, 5.35], [5.59, 8.8, 8.21], [4.79, 10.53, 11.09], [9.72, 14.27, 0.78], [8.99, 0.46, 3.09], [8.32, 12.97, 2.95], [5.22, 3.74, 6.96], [7.03, 8.48, 10.84], [8.17, 15.26, 13.92], [7.5, 12.44, 15.16], [4.79, 8.62, 13.19], [6.83, 13.07, 12.26]]}}, "density": {"method": "The volume that VASP's r²SCAN gave after the learned potential's quench.", "known_error": "Against 31 measured amorphous metals it was 3% high on average, and its root-mean-square error in a change was 9%.", "g_per_cm3": 2.47}, "resistivity": {"method": "Calculated by the Kubo–Greenwood formula, in r²SCAN without spin, by our plane-wave PAW DFT code, at 500 eV on a shifted 3×3×3 mesh. The formula's delta function is broadened to a half-width of 0.1 eV at 1/e of its height. The conductivity is averaged over the axes. The structure is VASP's relaxed one, with no thermal motion, so the temperature enters only by the Fermi function. Spin–orbit coupling, localisation beyond the cell, and a real sample's impurities, voids and surfaces are left out.", "known_error": "It narrowly missed our bar on 93 measured amorphous metals with under 40% of Mn, Fe and Co. It was about 10% low on average, and the root-mean-square error of the logarithm was 26% (32% among films), against 53% for one constant. By a split made afterwards, the 71 that are based on transition metals give 21% against 28%, with 83% of clearly different pairs in the right order, where our bar is 85%. All ten that measure over 300 µΩ cm came out at 0.4 to 0.7 of that. Only one of the 93 held nitrogen, and none was a boride or phosphide of an early transition metal.", "cautions": ["Some of these results are doubtful; see the notes after them."], "at_300_k_microohm_cm": 120.0, "at_other_broadenings_microohm_cm": {"0.05 eV": 122.0, "0.2 eV": 131.0, "0.4 eV": 162.0}, "notes_on_the_results": {"cautions": ["In this cell, the program found no broadening at which the conductivity is level at 300 K.", "Among the checked alloys that were calculated at 100 to 200 µΩ cm, one constant did as well as this method (22%), so a small difference from another such alloy may not be real."]}}, "density_of_states": {"method": "Our sums over the same levels, in r²SCAN without spin, by our plane-wave PAW DFT code, each broadened by exp(−x²/s²) with s = 0.15 eV, and counting both spins.", "known_error": "It wasn't checked against measurements. A measured Sommerfeld coefficient is larger than the bare one, by the electrons' coupling to vibrations and spins.", "at_the_fermi_level_per_ev_and_atom": 1.2}, "notes_on_the_results": {"caution": ["Some or all of this alloy's cells have partly unmixed, into domains about as wide as a cell. So the values can depend on the cell's size, and needn't be a uniform glass's."]}, "run_times": ["r²SCAN ground state and Kubo–Greenwood sums in our DFT code (100 atoms): 843 s on 16 vCPUs (AMD EPYC)."]}